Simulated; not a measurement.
{"formula": "C3H4N4", "space_group": "P2_1/c", "property": "relaxed structure and formation energy", "method": {"name": "r²SCAN+rVV10", "program": "dft", "known_error": "On molecular and organic crystals with hydrogen in our tests, none with a Hubbard U, it put 14 formation energies 0.1 eV per atom below their measured enthalpies, and made volumes 5% too small, on average. Its competing phases and elements may have used any of our builds. Put on one zero, their energies agreed within 0.13 meV per atom in nine of ten, but about one magnetic run in fifty ended in another state."}, "notes": ["The hull is built from a list of measured and predicted phases of these elements, in the same method. Most of those were relaxed by a learned potential and then loosely by DFT, which in a few left the potential's cell as it was.", "The formation energy leaves out zero-point energy, which matters with so much hydrogen, and in our tests those of compounds rich in N–H bonds lay 0.06 to 0.19 eV per atom below their measured enthalpies.", "The cohesive energy is relative to free atoms, and not to free molecules.", "An organic compound can lie far above the hull and still keep, since its bonds change only over high barriers.", "The groups are judged by their atoms' distances, and leave out bonds to metals.", "A label such as C1 counts that element's sites, in the structure's order.", "The formation energy is relative to graphite, H₂ molecules and N₂ molecules.", "Another structure of this formula may hold other molecules, as an isomer does, and then isn't a form of the same compound.", "In a crystal of molecules, the gap in r²SCAN+rVV10 was typically 35 to 45% narrower than by G₀W₀ in our tests."], "structure": {"cell": {"a": 5.036, "b": 13.555, "c": 7.064, "beta": 123.6}, "sites": [["C", "4e", -0.0239, 0.1817, 0.1809], ["C", "4e", 0.1492, 0.0989, 0.9914], ["C", "4e", 0.2607, 0.1566, 0.3848], ["H", "4e", 0.1154, 0.5788, 0.8509], ["H", "4e", 0.2012, 0.7265, 0.3175], ["H", "4e", 0.2679, 0.0214, 0.8017], ["H", "4e", 0.3154, 0.1773, 0.551], ["N", "4e", 0.0829, 0.6539, 0.5173], ["N", "4e", 0.1033, 0.0675, 0.7971], ["N", "4e", 0.4302, 0.0748, 0.1864], ["N", "4e", 0.4809, 0.1049, 0.381]], "relaxed_in": "r²SCAN+rVV10", "before_relaxation": {"source": "a measured one from the Crystallography Open Database", "space_group": "P2_1/c", "cell": {"a": 5.21, "b": 14.184, "c": 7.16, "beta": 123.92}, "sites": [["C", "4e", 0.0024, 0.1796, 0.1789], ["C", "4e", 0.1614, 0.0983, 0.9917], ["C", "4e", 0.2783, 0.1556, 0.3796], ["H", "4e", 0.0609, 0.5799, 0.8264], ["H", "4e", 0.1417, 0.716, 0.3155], ["H", "4e", 0.2478, 0.0333, 0.7989], ["H", "4e", 0.3138, 0.1752, 0.5161], ["N", "4e", 0.0602, 0.6525, 0.5175], ["N", "4e", 0.11, 0.0668, 0.7986], ["N", "4e", 0.4345, 0.0751, 0.182], ["N", "4e", 0.4897, 0.1052, 0.3778]]}}, "values": {"formation_energy_eV_per_atom": 0.036, "energy_above_hull_meV_per_atom": 246, "cohesive_energy_eV_per_atom": 4.66, "band_gap_eV": 2.35, "gap_is_direct": true, "least_direct_gap_eV": 2.35, "density_g_per_cm3": 1.59, "volume_Å3_per_atom": 9.13, "magnetic_order": "none", "covalent_groups_of_non_metals_per_formula_unit": {"C3H4N4": 1}, "dimensions_of_bonding": 0, "is_polar": false, "nearest_neighbours_Å": {"H–N": 1.02, "C–H": 1.08, "C–N": 1.32, "N–N": 1.32}, "neighbours": {"C1 and C3": "1 H at 1.08 Å, 1 N at 1.32 Å and 1 C at 1.40 Å (N–C–C 120 to 122°)", "C2": "3 N (1 at 1.33 and 2 at 1.36 Å)", "H1 and H3": "1 N at 1.02 to 1.03 Å, facing 1 N at 1.89 to 1.97 Å (N–H···N 176 to 178°)", "H2 and H4": "1 C at 1.08 Å", "N1": "2 C at 1.32 and 1.36 Å (115° apart)", "N2": "2 H at 1.02 and 1.03 Å (121° apart) and 1 C at 1.33 Å", "N3 and N4": "1 N at 1.32 Å and 1 C at 1.32 to 1.36 Å (N–N–C 118 to 120°)"}, "lowest_mixture_of_other_formulas": [{"formula": "C3H6N6", "space_group": "P2_1/c", "share_of_atoms": 0.909, "formation_energy_eV_per_atom": -0.23}, {"formula": "C", "share_of_atoms": 0.091}], "energy_above_that_mixture_meV_per_atom": 246}, "measured": ["Measured at 295 K: a = 5.210 Å, b = 14.184 Å, c = 7.160 Å and β = 123.92° (Hwang et al., X-ray Structure Analysis Online, 2003; COD 1100686). The relaxed volume is 8.5% smaller. In the measured cell, the relaxed fractional coordinates put every atom but H within 0.15 Å of its measured place, and every H within 0.34 Å. A measured place of H is often rough, above all where it was found with X-rays, which hardly see H and put it too near the atom that it is bonded to.", "Measured: volume 9.98 Å³/atom (295 K, diffraction)."], "notes_on_the_results": {"notes": ["DFT reaches this structure both by itself and after a learned potential has taken the relaxation's first steps. No distortion of lower symmetry was looked for, except any that an order of spins or orbitals brings, so the crystal may be unstable against one.", "Its volume ends 9% smaller than in the measured structure from which it began. The calculation leaves out thermal and zero-point expansion.", "The strongest bonds, judged by their lengths, form separate C₃H₄N₄ groups, and the shortest contact between those is H–N at 1.89 Å. Between atoms other than H it is N–N at 2.92 Å.", "Another structure of this formula, a measured one (COD 2012828) in space group P-1, is level with the crystal, and has nearly the same volume.", "The relaxed crystal is itself among the listed phases, and the Materials Project or the COD lists a sample in its space group.", "No moments survive from a start with parallel spins.", "The band gap is direct, at the zone-boundary point k = (0.5, 0, 0). Here k is in the reciprocal axes of the conventional cell."]}, "run_times": {"relaxation_and_ground_state": ["The learned potential PET-MAD, first guess at the structure, which DFT may not use (44 atoms): 23 s on 4 vCPUs (AMD EPYC).", "r²SCAN+rVV10 single point, 2 runs (44 atoms, 20 k-points, spin-polarised): 11 to 12 s each on 16 vCPUs (Intel Xeon).", "r²SCAN+rVV10 relaxation, 3 runs (44 atoms): from 22 s (16 k-points, 12 steps) to 33 s (108 k-points, 2 steps) on 16 vCPUs (Intel Xeon), summing to 79 s.", "r²SCAN+rVV10 single point with band energies, 2 runs (44 atoms, 24 k-points): 5 s (bands at 5 k-points) and 18 s (bands at 64 k-points) on 16 vCPUs (Intel Xeon).", "Together these used 35 vCPU-minutes."]}}